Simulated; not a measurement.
{"material": "I4/mmm In(110) on Pnma Li₃PO₄(100)", "family": "metals on semiconductors and insulators", "design": {"substrate": "Li3PO4", "film": "In", "fit": 1}, "method": "One abrupt interface between two stoichiometric slabs in vacuum, at 0 K, with the film strained to the substrate. Indices are on the axes of each space group's standard setting. Each crystal was relaxed beforehand in r²SCAN+rVV10 in VASP. The learned potential PET-MAD ranked its faces and endings, and with D3 chose the arrangement, and but for magnetic metals and some other magnets set the film's thinning and inner displacements and each slab's far face, which DFT holds as they are. r²SCAN+rVV10 in our DFT code (PAW, 480 eV, dipole correction) relaxed up to 6 Å on each side of the interface, and the same atoms of each slab alone, for up to three pairs of endings. The values are those of the pair with the highest work of separation less the cost of its two cuts, which is the potential's less what the bare slabs gain in DFT. Band edges are those of the unstrained bulk crystals in HSE06, plus any spin–orbit shift from r²SCAN in VASP, lined up by the atoms' potentials in each slab's middle, and followed to the interface along any field there.", "check_against_measurements": {"summary": "The barriers were compared with published measurements on 249 pairs, whatever face was measured and with a pair's two barriers related by its measured gap, and were 0.45 eV off for electrons and 0.53 for holes (root mean square), with the largest misses on wide gaps. Their differences between two substrates under one metal beat predicting none, though for electrons only narrowly without the gaps of over 5 eV, but those between two metals on one substrate didn't: they were 0.44 eV off against 0.38, though 70% of those measured at 0.2 eV or more had the right sign. The works were compared with those of 62 pairs, mostly from liquid drops on ceramics or glass and then raised by 28% (the median by which the solid metals' calculated surface energies exceed their liquids' measured surface tensions), and were 0.76 J/m² too high on average, most of all on nitrides, SiC and diamond, and their differences were worse than predicting none (1.04 against 0.54 J/m²). The dipole is unchecked. Where two metals' barriers were calculated to differ by 0.65 eV or more, the measured difference was typically a third of that, so a ranking of metals is the calculation's, and may not hold in real contacts. The 25 electron barriers that were calculated at 0.6 eV or less, with 1.5 eV or more for holes, were 0.5 eV too low on average. About a fifth of the library was added after this comparison: most of its magnets, ordered alloys and semimetals, every crystal of over 24 atoms, and those with Pr, Nd or a noble gas. Eleven electron barriers with those metals, seven of them Cr's, were then 0.77 eV off, or 0.43 without Cr on BN, which was 2.2 eV too low. Three more were stopped unfinished.", "properties": {"electron barrier": {"bar": "missed, with an error in a change of substrate of 0.63 eV, against a bar of 0.40 and 1.31 for predicting no change", "least_change_taken_as_resolved": "0.65 eV"}, "hole barrier": {"bar": "missed, with an error in a change of substrate of 0.80 eV, against a bar of 0.40 and 1.71 for predicting no change", "least_change_taken_as_resolved": "0.8 eV"}}, "failed": {"a barrier's change between two metals on one substrate": "an error of 0.44 eV, against a bar of 0.40 and 0.38 for predicting no change", "work of separation": "an error in a change of 1.04 J/m², against a bar of 0.45 and 0.54 for predicting no change"}}, "warnings": ["Only those faces of Li₃PO₄ that have small cells were tried, so it may have one of lower energy.", "Nothing tests how far the two crystals would react in time, or whether this interface could be grown. Other faces, endings or oxygen contents can give very different values."], "caution": "Some of these results are doubtful; see the notes after them.", "substrate": {"formula": "Li3PO4", "space_group": "Pnma", "face": "(100)", "cells_in_the_ending": 1, "outer_planes_before_relaxing": "Li₂O₂, LiPO at 0.8 Å, O at 1.2 Å, LiO at 2.4 Å", "on_the_relaxed_bare_face": "each element's outermost atom lies at a depth of 0.0 Å for O, 0.1 Å for Li and 0.7 Å for P", "hse06_gap_eV": 7.96, "r2scan_rvv10_gap_without_spin_orbit_coupling_eV": 6.7, "spin_orbit_coupling_included": false, "bare_ionisation_energy_eV": 7.4, "bare_electron_affinity_eV": -0.57}, "film": {"formula": "In", "space_group": "I4/mmm", "face": "(110)", "cells_in_the_ending": 1, "outer_planes_before_relaxing": "In, In at 2.3 Å", "note": "The lattice lengths are the unstrained crystal's, and the bare levels the strained film's.", "bare_work_function_eV": 4.13}, "fit": "8 cells of In(110) on 3 of Li₃PO₄(100), with [001] along [001], in 88.7 Å² and 232 atoms; the film is strained by +3.3% and −2.8% in the plane and −0.5% along its normal", "values": {"electron_barrier_eV": 3.92, "hole_barrier_eV": 4.04, "work_of_separation_J_per_m2": 0.38, "shortest_distance_across_A": 2.57, "interface_dipole_eV": 0.78}, "standard_errors": {}, "definitions": {"electron_barrier_eV": "The substrate's conduction edge less the Fermi level.", "hole_barrier_eV": "The Fermi level less the substrate's valence edge.", "work_of_separation_J_per_m2": "The energy to part the interface into two relaxed slabs, with the film still strained.", "shortest_distance_across_A": "The shortest distance between an atom of the substrate and one of the film.", "interface_dipole_eV": "How far joining raises the film's levels against the substrate's, from where a common vacuum level puts them."}, "search": ["the learned potential PET-MAD, with D3's dispersion, relaxed 32 placings, and has a work of separation of 0.43 J/m² for this one", "Li₃PO₄ ends, before relaxing and in one cell of its face, in Li₂O₂, LiPO at 0.8 Å, O at 1.2 Å, LiO at 2.4 Å"], "other_endings": [], "bonding": "shortest distance across 2.57 Å (In–O, the film's atom first); contacts within 1.17 times their covalent radii and 0.7 Å of both atoms' shortest: In–Li 3.4 per nm² at 3.09–3.15 Å", "structure": {"cell_A": [[4.876, 0.0, 0.0], [0.0, 18.191, 0.0], [0.0, 0.0, 44.8]], "symbols": "Li Li O O O P Li O O Li P O O O Li Li Li Li O O O P Li O O Li P O O O Li Li Li Li O O O P Li O O Li P O O O Li Li Li Li O O O P Li O O Li P O O O Li Li Li Li O O O P Li O O Li P O O O Li Li Li Li O O O P Li O O Li P O O O Li Li Li Li O O O P Li O O Li P O O O Li Li Li Li O O O P Li O O Li P O O O Li Li Li Li O O O P Li O O Li P O O O Li Li Li Li O O O P Li O O Li P O O O Li Li Li Li O O O P Li O O Li P O O O Li Li Li Li O O O P Li O O Li P O O O Li Li In In In In In In In In In In In In In In In In In In In In In In In In In In In In In In In In In In In In In In In In", "substrate_atoms": 192, "positions_from_the_learned_potential_A": [[4.0, 0.06, 7.03], [4.0, 2.98, 7.02], [1.0, 0.24, 6.94], [1.0, 2.79, 6.95], [3.06, 1.52, 7.64], [1.5, 1.52, 7.64], [1.05, 4.55, 7.74], [3.85, 4.55, 8.03], [1.02, 1.51, 9.12], [3.88, 1.52, 9.4], [3.36, 4.55, 9.49], [1.82, 4.55, 9.51], [3.87, 5.81, 10.22], [3.88, 3.29, 10.22], [0.96, 6.06, 10.27], [0.96, 3.03, 10.27], [3.39, 0.01, 12.05], [3.39, 3.02, 12.05], [1.43, 0.26, 12.11], [1.43, 2.78, 12.11], [4.26, 1.52, 12.83], [0.93, 1.52, 12.85], [1.45, 4.55, 12.97], [3.44, 4.55, 13.22], [1.43, 1.52, 14.3], [3.43, 1.52, 14.56], [3.95, 4.55, 14.68], [0.62, 4.55, 14.69], [3.44, 5.81, 15.41], [3.44, 3.29, 15.41], [1.48, 6.06, 15.48], [1.48, 3.04, 15.48], [3.92, 0.01, 17.25], [3.92, 3.02, 17.25], [1.0, 0.26, 17.32], [1.0, 2.78, 17.32], [3.05, 1.52, 18.03], [1.51, 1.52, 18.05], [0.99, 4.55, 18.17], [3.87, 4.55, 18.43], [1.01, 1.52, 19.5], [3.89, 1.52, 19.76], [3.36, 4.55, 19.88], [1.82, 4.55, 19.89], [3.87, 5.81, 20.61], [3.87, 3.29, 20.61], [0.95, 6.06, 20.68], [0.95, 3.04, 20.68], [3.39, 0.0, 22.43], [3.38, 3.03, 22.43], [1.43, 0.26, 22.53], [1.43, 2.78, 22.53], [4.24, 1.52, 23.21], [0.91, 1.52, 23.24], [1.43, 4.55, 23.33], [3.44, 4.58, 23.61], [1.38, 1.52, 24.72], [3.44, 1.52, 24.94], [3.93, 4.53, 25.07], [0.61, 4.55, 25.09], [3.42, 5.8, 25.82], [3.42, 3.27, 25.77], [1.49, 6.04, 25.78], [1.51, 3.06, 25.78], [4.0, 6.12, 7.03], [4.0, 9.04, 7.02], [1.0, 6.31, 6.94], [1.0, 8.85, 6.95], [3.06, 7.58, 7.64], [1.5, 7.58, 7.64], [1.05, 10.61, 7.74], [3.85, 10.61, 8.03], [1.02, 7.58, 9.12], [3.88, 7.58, 9.4], [3.36, 10.61, 9.49], [1.82, 10.61, 9.51], [3.87, 11.87, 10.22], [3.88, 9.35, 10.22], [0.96, 12.12, 10.27], [0.96, 9.1, 10.27], [3.39, 6.07, 12.05], [3.39, 9.09, 12.05], [1.43, 6.32, 12.11], [1.43, 8.84, 12.11], [4.26, 7.58, 12.83], [0.93, 7.58, 12.85], [1.45, 10.61, 12.97], [3.44, 10.61, 13.22], [1.43, 7.58, 14.3], [3.43, 7.58, 14.56], [3.95, 10.61, 14.68], [0.62, 10.61, 14.69], [3.44, 11.87, 15.41], [3.44, 9.35, 15.41], [1.48, 12.12, 15.48], [1.48, 9.1, 15.48], [3.92, 6.07, 17.25], [3.92, 9.09, 17.25], [1.0, 6.32, 17.32], [1.0, 8.84, 17.32], [3.05, 7.58, 18.03], [1.51, 7.58, 18.05], [0.99, 10.61, 18.17], [3.87, 10.61, 18.43], [1.01, 7.58, 19.5], [3.89, 7.58, 19.76], [3.36, 10.61, 19.88], [1.82, 10.61, 19.89], [3.87, 11.87, 20.61], [3.87, 9.35, 20.61], [0.95, 12.12, 20.68], [0.95, 9.1, 20.68], [3.39, 6.08, 22.43], [3.39, 9.08, 22.43], [1.43, 6.32, 22.51], [1.43, 8.84, 22.52], [4.25, 7.58, 23.23], [0.91, 7.58, 23.24], [1.44, 10.61, 23.31], [3.47, 10.62, 23.58], [1.41, 7.57, 24.7], [3.44, 7.58, 24.95], [3.95, 10.6, 25.04], [0.62, 10.61, 25.07], [3.43, 11.85, 25.79], [3.43, 9.34, 25.76], [1.51, 12.1, 25.77], [1.53, 9.12, 25.76], [4.0, 12.18, 7.03], [4.0, 15.1, 7.02], [1.0, 12.37, 6.94], [1.0, 14.91, 6.95], [3.06, 13.64, 7.64], [1.5, 13.64, 7.64], [1.05, 16.67, 7.74], [3.85, 16.68, 8.03], [1.02, 13.64, 9.12], [3.88, 13.64, 9.4], [3.36, 16.68, 9.49], [1.82, 16.67, 9.51], [3.87, 17.94, 10.22], [3.88, 15.42, 10.22], [0.96, 18.19, 10.27], [0.96, 15.16, 10.27], [3.39, 12.14, 12.05], [3.39, 15.15, 12.05], [1.43, 12.38, 12.11], [1.43, 14.9, 12.11], [4.26, 13.64, 12.83], [0.93, 13.64, 12.85], [1.45, 16.67, 12.97], [3.44, 16.67, 13.22], [1.43, 13.64, 14.3], [3.43, 13.64, 14.56], [3.95, 16.67, 14.68], [0.62, 16.67, 14.69], [3.44, 17.93, 15.41], [3.44, 15.42, 15.41], [1.48, 18.18, 15.48], [1.48, 15.17, 15.48], [3.92, 12.14, 17.25], [3.92, 15.15, 17.25], [1.0, 12.38, 17.32], [1.0, 14.9, 17.32], [3.05, 13.64, 18.03], [1.51, 13.64, 18.05], [0.99, 16.67, 18.17], [3.87, 16.67, 18.43], [1.01, 13.64, 19.5], [3.89, 13.64, 19.76], [3.36, 16.67, 19.88], [1.82, 16.67, 19.89], [3.87, 17.93, 20.61], [3.87, 15.42, 20.61], [0.95, 18.18, 20.68], [0.95, 15.17, 20.68], [3.39, 12.15, 22.43], [3.39, 15.14, 22.43], [1.43, 12.39, 22.52], [1.43, 14.91, 22.52], [4.25, 13.64, 23.24], [0.92, 13.65, 23.24], [1.44, 16.67, 23.33], [3.45, 16.65, 23.6], [1.42, 13.65, 24.71], [3.44, 13.63, 24.97], [3.94, 16.7, 25.06], [0.61, 16.67, 25.08], [3.42, 17.96, 25.75], [3.43, 15.43, 25.82], [1.52, 18.17, 25.77], [1.5, 15.19, 25.78], [3.75, 6.19, 37.86], [3.75, 8.47, 35.52], [3.75, 6.2, 33.21], [3.69, 8.5, 30.81], [3.65, 6.1, 28.26], [1.31, 8.47, 37.86], [1.32, 10.74, 35.52], [1.32, 8.47, 33.21], [1.28, 10.71, 30.77], [1.17, 8.2, 28.7], [3.75, 10.74, 37.86], [3.75, 13.01, 35.52], [3.75, 10.75, 33.21], [3.7, 13.0, 30.89], [3.65, 10.89, 28.28], [1.31, 13.02, 37.86], [1.32, 15.29, 35.52], [1.32, 13.02, 33.21], [1.3, 15.27, 31.0], [1.17, 13.21, 28.72], [3.75, 15.29, 37.86], [3.75, 17.56, 35.52], [3.75, 15.29, 33.21], [3.72, 17.55, 30.88], [3.65, 15.33, 28.27], [1.31, 17.56, 37.86], [1.32, 1.64, 35.52], [1.32, 17.57, 33.21], [1.38, 1.64, 30.87], [1.22, 17.43, 28.78], [3.75, 1.65, 37.86], [3.75, 3.92, 35.52], [3.75, 1.65, 33.21], [3.71, 3.91, 30.87], [3.88, 1.64, 28.42], [1.31, 3.92, 37.86], [1.32, 6.19, 35.52], [1.32, 3.92, 33.21], [1.3, 6.2, 31.03], [1.22, 4.04, 28.78]], "relaxed_positions_A": [[4.0, 0.06, 7.03], [4.0, 2.98, 7.02], [1.0, 0.24, 6.94], [1.0, 2.79, 6.95], [3.06, 1.52, 7.64], [1.5, 1.52, 7.64], [1.05, 4.55, 7.74], [3.85, 4.55, 8.03], [1.02, 1.51, 9.12], [3.88, 1.52, 9.4], [3.36, 4.55, 9.49], [1.82, 4.55, 9.51], [3.87, 5.81, 10.22], [3.88, 3.29, 10.22], [0.96, 6.06, 10.27], [0.96, 3.03, 10.27], [3.39, 0.01, 12.05], [3.39, 3.02, 12.05], [1.43, 0.26, 12.11], [1.43, 2.78, 12.11], [4.26, 1.52, 12.83], [0.93, 1.52, 12.85], [1.45, 4.55, 12.97], [3.44, 4.55, 13.22], [1.43, 1.52, 14.3], [3.43, 1.52, 14.56], [3.95, 4.55, 14.68], [0.62, 4.55, 14.69], [3.44, 5.81, 15.41], [3.44, 3.29, 15.41], [1.48, 6.06, 15.48], [1.48, 3.04, 15.48], [3.92, 0.01, 17.25], [3.92, 3.02, 17.25], [1.0, 0.26, 17.32], [1.0, 2.78, 17.32], [3.05, 1.52, 18.03], [1.51, 1.52, 18.05], [0.99, 4.55, 18.17], [3.87, 4.55, 18.43], [1.01, 1.52, 19.5], [3.89, 1.52, 19.76], [3.36, 4.55, 19.88], [1.82, 4.55, 19.89], [3.87, 5.81, 20.61], [3.87, 3.29, 20.61], [0.95, 6.06, 20.68], [0.95, 3.04, 20.68], [3.39, 0.0, 22.46], [3.39, 3.03, 22.46], [1.43, 0.26, 22.53], [1.43, 2.78, 22.53], [4.24, 1.52, 23.22], [0.91, 1.52, 23.26], [1.44, 4.55, 23.37], [3.45, 4.58, 23.61], [1.38, 1.52, 24.73], [3.45, 1.52, 24.97], [3.93, 4.54, 25.09], [0.61, 4.56, 25.11], [3.41, 5.81, 25.82], [3.41, 3.27, 25.77], [1.48, 6.04, 25.84], [1.51, 3.06, 25.83], [4.0, 6.12, 7.03], [4.0, 9.04, 7.02], [1.0, 6.31, 6.94], [1.0, 8.85, 6.95], [3.06, 7.58, 7.64], [1.5, 7.58, 7.64], [1.05, 10.61, 7.74], [3.85, 10.61, 8.03], [1.02, 7.58, 9.12], [3.88, 7.58, 9.4], [3.36, 10.61, 9.49], [1.82, 10.61, 9.51], [3.87, 11.87, 10.22], [3.88, 9.35, 10.22], [0.96, 12.12, 10.27], [0.96, 9.1, 10.27], [3.39, 6.07, 12.05], [3.39, 9.09, 12.05], [1.43, 6.32, 12.11], [1.43, 8.84, 12.11], [4.26, 7.58, 12.83], [0.93, 7.58, 12.85], [1.45, 10.61, 12.97], [3.44, 10.61, 13.22], [1.43, 7.58, 14.3], [3.43, 7.58, 14.56], [3.95, 10.61, 14.68], [0.62, 10.61, 14.69], [3.44, 11.87, 15.41], [3.44, 9.35, 15.41], [1.48, 12.12, 15.48], [1.48, 9.1, 15.48], [3.92, 6.07, 17.25], [3.92, 9.09, 17.25], [1.0, 6.32, 17.32], [1.0, 8.84, 17.32], [3.05, 7.58, 18.03], [1.51, 7.58, 18.05], [0.99, 10.61, 18.17], [3.87, 10.61, 18.43], [1.01, 7.58, 19.5], [3.89, 7.58, 19.76], [3.36, 10.61, 19.88], [1.82, 10.61, 19.89], [3.87, 11.87, 20.61], [3.87, 9.35, 20.61], [0.95, 12.12, 20.68], [0.95, 9.1, 20.68], [3.39, 6.08, 22.45], [3.39, 9.08, 22.45], [1.43, 6.32, 22.52], [1.43, 8.84, 22.53], [4.25, 7.58, 23.24], [0.92, 7.58, 23.25], [1.45, 10.61, 23.36], [3.47, 10.62, 23.58], [1.41, 7.57, 24.72], [3.46, 7.58, 24.99], [3.95, 10.61, 25.05], [0.62, 10.61, 25.09], [3.42, 11.86, 25.78], [3.43, 9.35, 25.76], [1.51, 12.1, 25.82], [1.52, 9.12, 25.82], [4.0, 12.18, 7.03], [4.0, 15.1, 7.02], [1.0, 12.37, 6.94], [1.0, 14.91, 6.95], [3.06, 13.64, 7.64], [1.5, 13.64, 7.64], [1.05, 16.67, 7.74], [3.85, 16.68, 8.03], [1.02, 13.64, 9.12], [3.88, 13.64, 9.4], [3.36, 16.68, 9.49], [1.82, 16.67, 9.51], [3.87, 17.94, 10.22], [3.88, 15.42, 10.22], [0.96, 18.19, 10.27], [0.96, 15.16, 10.27], [3.39, 12.14, 12.05], [3.39, 15.15, 12.05], [1.43, 12.38, 12.11], [1.43, 14.9, 12.11], [4.26, 13.64, 12.83], [0.93, 13.64, 12.85], [1.45, 16.67, 12.97], [3.44, 16.67, 13.22], [1.43, 13.64, 14.3], [3.43, 13.64, 14.56], [3.95, 16.67, 14.68], [0.62, 16.67, 14.69], [3.44, 17.93, 15.41], [3.44, 15.42, 15.41], [1.48, 18.18, 15.48], [1.48, 15.17, 15.48], [3.92, 12.14, 17.25], [3.92, 15.15, 17.25], [1.0, 12.38, 17.32], [1.0, 14.9, 17.32], [3.05, 13.64, 18.03], [1.51, 13.64, 18.05], [0.99, 16.67, 18.17], [3.87, 16.67, 18.43], [1.01, 13.64, 19.5], [3.89, 13.64, 19.76], [3.36, 16.67, 19.88], [1.82, 16.67, 19.89], [3.87, 17.93, 20.61], [3.87, 15.42, 20.61], [0.95, 18.18, 20.68], [0.95, 15.17, 20.68], [3.39, 12.14, 22.45], [3.39, 15.14, 22.45], [1.43, 12.39, 22.52], [1.43, 14.9, 22.52], [4.25, 13.64, 23.25], [0.92, 13.64, 23.25], [1.44, 16.67, 23.37], [3.46, 16.65, 23.61], [1.42, 13.65, 24.72], [3.46, 13.64, 25.01], [3.93, 16.69, 25.08], [0.61, 16.67, 25.1], [3.42, 17.96, 25.76], [3.42, 15.43, 25.82], [1.51, 18.16, 25.82], [1.48, 15.18, 25.84], [4.08, 6.17, 38.02], [4.09, 8.44, 35.68], [4.09, 6.17, 33.37], [3.72, 8.47, 30.93], [3.66, 6.08, 28.39], [1.65, 8.44, 38.02], [1.65, 10.72, 35.68], [1.65, 8.45, 33.37], [1.32, 10.73, 30.93], [1.16, 8.31, 28.78], [4.08, 10.72, 38.02], [4.09, 12.99, 35.68], [4.09, 10.72, 33.37], [3.73, 13.0, 30.93], [3.56, 10.77, 28.4], [1.65, 12.99, 38.02], [1.65, 15.26, 35.68], [1.65, 13.0, 33.37], [1.38, 15.26, 31.08], [1.16, 13.16, 28.77], [4.08, 15.27, 38.02], [4.09, 17.54, 35.68], [4.09, 15.27, 33.37], [3.78, 17.55, 30.98], [3.65, 15.35, 28.37], [1.65, 17.54, 38.02], [1.65, 1.62, 35.68], [1.65, 17.54, 33.37], [1.39, 1.63, 31.02], [1.23, 17.48, 28.84], [4.08, 1.62, 38.02], [4.09, 3.89, 35.68], [4.09, 1.63, 33.37], [3.78, 3.9, 30.99], [3.7, 1.65, 28.53], [1.65, 3.9, 38.02], [1.65, 6.17, 35.68], [1.65, 3.9, 33.37], [1.37, 6.19, 31.08], [1.23, 3.97, 28.85]], "largest_force_eV_per_A": 0.07}, "notes_on_the_results": {"known_limit": "Against measurements of liquid metals on crystals with a gap, this method's works of separation did worse than predicting no change. They are those of ideal, clean faces, and can be many times the measured ones, above all on diamond, SiC and nitrides. ", "warnings": ["The calculated cell of In differs in shape from its measured one by over 5%, so the fit and the strains may not be the real crystal's."]}, "run_times": ["structure search with the learned potential PET-MAD and D3 (232 atoms): 621 s on 16 vCPUs (AMD EPYC).", "r²SCAN+rVV10 potentials and edges of a bulk crystal in our DFT code (32 atoms): 7 s on 16 vCPUs (AMD EPYC).", "HSE06 band edges of a bulk crystal in our DFT code (32 atoms): 6 s on 60 vCPUs (AMD EPYC).", "r²SCAN+rVV10 relaxation of a slab in our DFT code, 3 runs (40 to 232 atoms): 41 to 1,678 s each on 16 vCPUs (AMD EPYC, Intel Xeon).", "r²SCAN+rVV10 single point of a slab in our DFT code (232 atoms): 306 s on 60 vCPUs (Intel Xeon).", "r²SCAN+rVV10 single point of a slab in our DFT code, 2 runs (40 to 192 atoms): 32 to 160 s each on 16 vCPUs (AMD EPYC)."]}